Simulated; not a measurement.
{"formula": "Ca2(Se2O5)(SeO3)", "space_group": "P-1", "property": "point defect", "of": {"defect": "O vacancy", "site": ["O", "2i", 0.2486, 0.0731, 0.9628]}, "method": {"name": "DD-RSH-CAM supercell at one k-point, with the atoms held where r²SCAN left them after a search in PBEsol, and corrected for its size", "program": "VASP 6.6.1, with our DFT code for the band gap and the permittivities, and pydefect 0.10.1 for the correction", "known_error": "Seven anion vacancies' levels were 0.2 eV from measured ones on average."}, "notes": ["Charges from +2 to 0 were calculated, in a supercell of 78 atoms whose images lie 10.5 Å apart. There, at one mean-value k-point, away from Γ, VASP relaxed seven defect structures with PBEsol, and then, with r²SCAN, the best at each charge that the defect held. A relaxation stops, often at its first step in the second functional, once it is predicted to gain under 4 meV more in the first or 8 meV in the second, and that gain is counted. One that runs out of steps may have up to 50 meV left. The size correction (after Kumagai and Oba) uses a static permittivity of 6.0 to 11.7 by axis. Of three sites it is on the one that is lowest at a charge of +2, by 0.05 and 1.51 eV in PBEsol. Its other charges were started only there, and on another site its levels may differ. Of the eight sites that O has, only three were calculated.", "In our tests on nine oxides of Zn, Cd or main-group metals, DD-RSH-CAM's gap was always wider than the measured one, by 0.7 eV on average. So this gap may be too wide, and levels may lie nearer one edge or both than is given.", "The remaining notes are on the crystal's structure and ground state.", "The gap in r²SCAN is typically 20 to 30% too narrow, by our tests."], "caution": "Some of these results are doubtful; see the notes after them.", "structure": {"cell": {"a": 5.521, "b": 8.255, "c": 8.725, "alpha": 92.8, "beta": 95.91, "gamma": 97.33}, "sites": [["Ca", "2i", 0.2079, 0.3392, 0.0381], ["Ca", "2i", 0.258, 0.5442, 0.6525], ["Se", "2i", 0.225, 0.1774, 0.4207], ["Se", "2i", 0.2734, 0.9435, 0.8177], ["Se", "2i", 0.3242, 0.6899, 0.2396], ["O", "2i", 0.0054, 0.0222, 0.3112], ["O", "2i", 0.0484, 0.3147, 0.4782], ["O", "2i", 0.0484, 0.5733, 0.1788], ["O", "2i", 0.1819, 0.7547, 0.8702], ["O", "2i", 0.2486, 0.0731, 0.9628], ["O", "2i", 0.3674, 0.2668, 0.2798], ["O", "2i", 0.4114, 0.6267, 0.4159], ["O", "2i", 0.4903, 0.4178, 0.86]], "relaxed_in": "r²SCAN", "starting_structure": "a calculated one from the Materials Project"}, "values": {"host_band_gap_eV": 6.7, "stable_charges": [2, 1, 0], "further_charges_may_be_stable": true, "transition_levels": [{"charges": "+2/+1", "above_valence_band_eV": 2.14, "below_conduction_band_eV": 4.56}, {"charges": "+1/0", "above_valence_band_eV": 3.15, "below_conduction_band_eV": 3.55}]}, "ground_state": {"method": "r²SCAN", "program": "our DFT code", "energy_above_hull_meV_per_atom": 0, "magnetic_order": "none"}, "notes_on_the_results": {"notes": ["VASP then ran DD-RSH-CAM on three of the defect's structures and on the perfect cell, with the atoms held. Those are the states that were stable in r²SCAN or might become so, and the hybrid hasn't tested any other charge. The valence-band top is the perfect cell's highest level, moved by r²SCAN's step from its k-point to the true top, and the gap of 6.7 eV is DD-RSH-CAM's by our DFT code. DD-RSH-CAM's share of exact exchange falls from 100% at short range to 31% at long range, which is the inverse of the crystal's electronic permittivity, and is half way between at 0.4 Å.", "As the Fermi level rises through the gap, the defect's charge goes from +2 to +1, then 0. (+2/+1) lies 2.14 eV above the valence-band top and 4.56 eV below the conduction-band bottom. (+1/0) lies 3.15 eV above the valence-band top and 3.55 eV below the conduction-band bottom. No negative state was found to be stable in the gap.", "Counting from the valence-band top, the study from r²SCAN's energies, in HSE06's gap of 4.9 eV, has (+2/+1) at 1.32 eV; (+1/0) at 2.07 eV. That puts (+2/+1) 3.61 eV and (+1/0) 2.86 eV below HSE06's conduction-band bottom.", "At a charge of +2, its nearest Se (at first 1.65 Å away) moves about 0.3 Å outwards. At a charge of +1, with one unpaired electron and 61% of the atoms' spin on one Se, its nearest Se (at first 1.65 Å away) moves about 0.1 Å inwards. At a charge of 0, its nearest Se (at first 1.65 Å away) moves about 0.05 Å outwards.", "At a charge of +2, DD-RSH-CAM leaves a force of 2.9 eV/Å, net of any in the perfect cell, on an atom, so that state might gain up to some tenths of an eV by relaxing.", "No run was made at a negative charge, since the search stops where PBEsol shows no level of the defect's own for more electrons, so such a state isn't ruled out."]}, "run_times": {"this_property": ["Our DFT code, r²SCAN DFPT permittivity and Born charges with their ground state (26 atoms, 24 k-points, further k-points of its own for the field's response): 26 s on 16 vCPUs (AMD EPYC).", "Our DFT code, RPA@r²SCAN dielectric matrix at one q-point with its ground state (26 atoms, 2 k-points, 1,633 empty bands, 150 eV screening cutoff): 67 s on 16 vCPUs (AMD EPYC).", "Our DFT code, DD-RSH-CAM single point (26 atoms, 18 k-points): 3.1 min on 16 vCPUs (AMD EPYC).", "Our DFT code, DD-RSH-CAM's screened stand-in single point with band energies (26 atoms, 18 k-points, bands at 2 k-points): 3.6 min on 16 vCPUs (AMD EPYC).", "Our DFT code, r²SCAN single point (26 atoms, 24 k-points): 18 s on 4 vCPUs (AMD EPYC).", "Our DFT code, HSE06 single point with band energies (26 atoms, 18 k-points, bands at 2 k-points): 3.3 min on 16 vCPUs (AMD EPYC).", "Our DFT code, r²SCAN single point with band energies (26 atoms, 64 k-points, bands at 4 k-points): 13 s on 16 vCPUs (AMD EPYC).", "Our DFT code, r²SCAN DFPT Γ-point phonons, permittivity and Born charges with their ground state (26 atoms, 24 k-points, further k-points of its own for the field's response): 90 s on 16 vCPUs (AMD EPYC).", "pydefect, finite-size charge corrections, 10 runs: 2 to 3 s each on 4 vCPUs, summing to 24 s.", "Its runs, timed or not, include those on the perfect crystal, and the semilocal search for the defect's structures."]}}